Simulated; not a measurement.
{"formula": "Mn2CoSi", "space_group": "I4/mmm", "property": "relaxed structure and formation energy", "method": {"name": "r²SCAN", "program": "dft", "known_error": "On magnetic metals in our tests, it missed measured formation enthalpies by 0.08 eV per atom and volumes by 2% on average. Its competing phases and elements may have used one too. Put on one zero, their energies agreed within 0.13 meV per atom in nine of ten, but about one magnetic run in fifty ended in another state."}, "notes": ["A learned potential took the relaxation's first steps, and DFT finished it. No distortion of lower symmetry was looked for, except any that an order of spins or orbitals brings, so the crystal may be unstable against one.", "The hull is built from a list of measured and predicted phases of these elements, in the same method. Most of those were relaxed by a learned potential and then loosely by DFT, which in a few left the potential's cell as it was.", "In our tests the cohesive energies of 22 transition metals missed by 0.4 eV per atom on average, and a compound carries its elements' errors in proportion.", "The states at the Fermi level are averaged over about 0.1 eV.", "A label such as Mn1 counts that element's sites, in the structure's order.", "The formation energy is relative to antiferromagnetic δ-Mn (lower in r²SCAN than its usual form), ferromagnetic fcc Co (lower in r²SCAN than its usual form) and diamond Si.", "r²SCAN puts the magnetic metals Cr, Fe and Co too low in energy beside many of their compounds, so one that has been made can seem unstable, most of all where that element is among its competing phases. In our tests, the formation energies of CoSb, Co₂P, Zr₂Co, HfCo₂, FeGe, FeSi and Cr₃Si lay about 0.1 to 0.2 eV per atom above measured ones, but those of Pt's alloys with Cr or Fe (CrPt₃, FePt, FePt₃ and Fe₃Pt) lay about as far below.", "r²SCAN can give a metal moments that are too large, or that the real one lacks, and can choose the wrong order.", "r²SCAN's large moments on Mn made several metals' volumes over 5% too large in our tests."], "structure": {"cell": {"a": 3.95, "c": 11.72}, "sites": [["Mn", "4c", 0, 0.5, 0], ["Mn", "4e", 0, 0, 0.1283], ["Co", "4d", 0, 0.5, 0.25], ["Si", "4e", 0, 0, 0.3657]], "relaxed_in": "r²SCAN", "before_relaxation": {"source": "a calculated one from the Alexandria database", "space_group": "I4/mmm", "cell": {"a": 3.973, "c": 11.392}, "sites": [["Mn", "4c", 0, 0.5, 0], ["Mn", "4e", 0, 0, 0.1238], ["Co", "4d", 0, 0.5, 0.25], ["Si", "4e", 0, 0, 0.37]]}}, "values": {"formation_energy_eV_per_atom": -0.335, "energy_above_hull_meV_per_atom": 52, "cohesive_energy_eV_per_atom": 4.3, "band_gap_eV": 0.0, "states_at_fermi_level_per_eV_per_atom": 0.31, "unenhanced_sommerfeld_coefficient_mJ_per_K2_per_mol_of_atoms": 0.72, "density_g_per_cm3": 7.15, "volume_Å3_per_atom": 11.43, "magnetic_order": "ferrimagnetic", "kind_of_order_is_decided_in_this_method": true, "net_moment_μB_per_formula_unit": 3.0, "dimensions_of_bonding": 3, "is_polar": false, "nearest_neighbours_Å": {"Co–Si": 2.4, "Mn–Co": 2.44, "Mn–Mn": 2.48}, "neighbours": {"Mn1": "8 Mn (4 at 2.48 and 4 at 2.79 Å), 4 Si at 2.53 Å and 2 Co at 2.93 Å", "Mn2": "4 Co at 2.44 Å, 5 Mn (4 at 2.48 and 1 at 3.01 Å) and 5 Si (1 at 2.78 and 4 at 2.79 Å)", "Co": "4 Si at 2.40 Å, 6 Mn (4 at 2.44 and 2 at 2.93 Å) and 4 Co at 2.79 Å", "Si": "4 Co at 2.40 Å and 9 Mn (4 at 2.53, 1 at 2.78 and 4 at 2.79 Å)"}, "shortest_distances_of_other_pairs_Å": {"Si–Si": 3.15}, "lowest_mixture_of_other_formulas": [{"formula": "Mn3Si", "space_group": "I4/mmm", "share_of_atoms": 0.5, "formation_energy_eV_per_atom": -0.283, "structure_is_from": "our own calculations"}, {"formula": "Co2MnSi", "space_group": "Fm-3m", "share_of_atoms": 0.5, "formation_energy_eV_per_atom": -0.49, "structure_is_from": "the Materials Project"}], "energy_above_that_mixture_meV_per_atom": 52}, "notes_on_the_results": {"notes": ["Another structure of this formula, one from the Materials Project in space group F-43m, lies 19 meV per atom above the crystal."]}, "run_times": {"relaxation_and_ground_state": ["The learned potential PET-OMat, first guess at the structure, which DFT may not use (8 atoms): 12 s on 4 vCPUs (AMD EPYC).", "r²SCAN single point, 7 runs (8 atoms, spin-polarised): from 58 s (512 k-points, light settings) to 4.6 min (400 k-points, light settings) on 4 vCPUs (AMD EPYC), summing to 14 min.", "r²SCAN single point, 5 runs (8 atoms, 512 k-points, spin-polarised, light settings): 85 s to 2.2 min each on 16 vCPUs (AMD EPYC), summing to 9.1 min.", "r²SCAN relaxation, 7 runs (spin-polarised): from 6 s (8 atoms, 400 k-points, 2 steps) to 26 s (8 atoms, 400 k-points, 11 steps) on 16 vCPUs (AMD EPYC), summing to 1.7 min.", "r²SCAN single point, 12 runs (spin-polarised): from 8 s (8 atoms, 512 k-points, light settings) to 25 s (16 atoms, 256 k-points, light settings) on 4 vCPUs (AMD EPYC), summing to 2.9 min.", "r²SCAN single point, 6 runs (16 atoms, 256 k-points, spin-polarised, light settings): 10 to 27 s each on 16 vCPUs (AMD EPYC), summing to 89 s.", "r²SCAN single point with band energies (8 atoms, 972 k-points, bands at 210 k-points, spin-polarised): 13 s on 16 vCPUs (AMD EPYC).", "r²SCAN single point with band energies (8 atoms, 972 k-points, bands at 10 k-points, spin-polarised): 15 s on 4 vCPUs (AMD EPYC).", "Together these used 4.5 vCPU-hours."]}}